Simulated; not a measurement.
{"formula": "Ca4Al6WO16", "space_group": "I-43m", "property": "relaxed structure and ground state", "method": {"name": "PBE+U (U = 6.2 eV on W)", "program": "dft", "in_general": "The crystal is relaxed with density functional theory in a plane-wave PAW code, using PBE+U, with spin. That is PBE, a GGA functional, with Dudarev's U of 2.4 eV on V, 2.8 eV on Cr, 3.9 eV on Mn, 3.5 eV on Fe, 3.32 eV on Co, 6.2 eV on Ni, 4.38 eV on Mo and 6.2 eV on W. DFT starts from a learned potential's guess (PET-MAD or PET-OMat) where that lies near the starting structure, and from the starting structure too where the guess goes far. A few collinear magnetic orders are tried wherever a moment survives, and the relaxation keeps the starting symmetry unless such an order, or an order of the orbitals, lowers it. All this is at 0 K, for perfectly ordered crystals, without zero-point energy, spin–orbit coupling or long-range dispersion forces. Each U acts on the metal's d orbitals, made orthogonal to its neighbours' orbitals. The values are those that Wang et al. use (2021, Sci. Rep. 11, 15496), but we refitted V's, Cr's and Fe's to measured enthalpies, since theirs act on other orbitals and are too strong on these. With a U the d electrons can settle in several states. So where a magnetic ion's electrons have a choice of orbitals, or a magnet has little or no gap, the DFT code searches for the lowest state within the cell. Where its orbitals have less symmetry than the crystal, the atoms are free to follow.", "caveats": ["The reference energies of O₂, F₂, Cl₂ and each metal with a U, and most values of U, were fitted to measured formation enthalpies, which may have included this crystal's."]}, "values": {"volume_Å3_per_atom": 15.65, "density_g_per_cm3": 2.99, "formation_energy_eV_per_atom": -3.183, "band_gap_eV": 3.96, "least_direct_gap_eV": 3.96, "magnetic_order": "none"}, "structure": {"cell": {"a": 9.455}, "sites": [["Ca", "8c", 0.2475, 0.2475, 0.2475], ["Al", "12d", 0.25, 0.5, 0], ["W", "2a", 0, 0, 0], ["O", "8c", 0.1092, 0.1092, 0.1092], ["O", "24g", 0.1535, 0.1535, 0.5444]], "relaxed_in": "PBE+U (U = 6.2 eV on W)", "starting_structure": "a calculated one from the Materials Project", "before_relaxation": {"space_group": "I-43m", "cell": {"a": 9.46}, "sites": [["Ca", "8c", 0.249, 0.249, 0.249], ["Al", "12d", 0.25, 0.5, 0], ["W", "2a", 0, 0, 0], ["O", "8c", 0.1104, 0.1104, 0.1104], ["O", "24g", 0.1534, 0.1534, 0.5437]]}}, "notes_on_the_results": {"notes": ["Relaxed Ca₄Al₆WO₁₆: space group I-43m, 27 atoms in the primitive cell, 15.65 Å³ per atom, 2.99 g/cm³", "Neighbours: Ca has 7 O (1 at 2.27, 3 at 2.33 and 3 at 3.08 Å). Al has 4 O at 1.76 Å [AlO₄ tetrahedron, angles 106 to 118°]. W has 4 O at 1.79 Å [WO₄ tetrahedron]. O1 has 1 W at 1.79 Å and 1 Ca at 2.27 Å. O2 has 2 Al at 1.76 Å (143° apart) and 2 Ca at 2.33 and 3.08 Å. The shortest Al–Al distance is 3.34 Å and Ca–Al 3.34 Å.", "Formation energy: −3.183 eV per atom, from fcc Ca (space group Fm-3m), fcc Al (space group Fm-3m), W's fitted energy and O₂'s fitted energy.", "Magnetism: no moments survive from a start with parallel spins.", "Occupations of the d shells' natural orbitals, out of 1 for each spin, with U = 6.2 eV on W: W, 0.37 × 5 in both spins.", "Band gap (PBE+U): 3.96 eV, direct, at Γ."]}, "run_times": {"this_calculation": ["The learned potential PET-MAD, first guess at the structure, which DFT may not use (27 atoms): 17 s on 4 vCPUs (AMD EPYC).", "PBE+U single point, 2 runs (27 atoms): 19 s (5×5×5 k-mesh) and 21 s (3×3×3 k-mesh, spin-polarised) on 4 vCPUs (AMD EPYC).", "PBE+U relaxation (27 atoms, 3×3×3 k-mesh, 6 steps): 24 s on 4 vCPUs (AMD EPYC).", "PBE+U single point with band energies, 2 runs (27 atoms, 5×5×5 k-mesh): 19 s (bands at 2 k-points) and 36 s (bands at 22 k-points) on 4 vCPUs (AMD EPYC).", "Together these used 9.1 vCPU-minutes."]}}